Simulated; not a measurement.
{"formula": "Li2PbMgO4", "space_group": "I-4m2", "property": "band gap", "method": {"name": "HSE06, without phonons or spin–orbit coupling, but for the values that name the coupling", "program": "dft", "known_error": "In our tests on 150 semiconductors to which it gave 1 to 4 eV, HSE06 missed the measured gap by 0.3 eV on average, and was up to about 1 eV too narrow in ionic ones."}, "notes": ["The change that spin–orbit coupling makes to the gap is from HSE06 made self-consistent with it.", "Coordinates of k are in the reciprocal axes of the conventional cell."], "structure": {"cell": {"a": 4.341, "c": 8.838}, "sites": [["Li", "2a", 0, 0, 0], ["Li", "2c", 0, 0.5, 0.25], ["Pb", "2b", 0, 0, 0.5], ["Mg", "2d", 0, 0.5, 0.75], ["O", "4e", 0, 0, 0.2606], ["O", "4f", 0, 0.5, 0.5153]], "relaxed_in": "r²SCAN", "starting_structure": "a calculated one, made by putting other elements into a structure from the Materials Project or the Crystallography Open Database and relaxing it with the learned potential PET-OMat"}, "values": {"band_gap_eV": 2.53, "gap_type": "indirect", "valence_top_at": "zone-boundary point k = (0.5, 0.5, 0)", "conduction_bottom_at": "Γ", "least_direct_gap_eV": 3.11, "least_direct_gap_at": "Γ", "band_gap_with_spin_orbit_eV": 2.53, "least_direct_gap_with_spin_orbit_eV": 3.13}, "ground_state": {"method": "r²SCAN", "program": "dft", "energy_above_hull_meV_per_atom": 11, "band_gap_eV": 1.82, "band_gap_with_spin_orbit_eV": 1.82, "magnetic_order": "none"}, "run_times": {"this_property": ["HSE06 single point with band energies, 2 runs (8 atoms): 11 s (75 k-points, bands at 2 k-points) and 15 s (147 k-points, bands at 6 k-points) on 16 vCPUs (Intel Xeon).", "HSE06+SOC single point with band energies (8 atoms, 75 k-points, bands at 2 k-points): 1.8 min on 16 vCPUs (Intel Xeon).", "Together these used 36 vCPU-minutes."]}}